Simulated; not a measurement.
{"formula": "Pb2HfO6", "space_group": "P4_2/mnm", "property": "orbital make-up of the electronic states", "method": {"name": "r²SCAN, with Löwdin's projections of the states", "program": "our DFT code", "known_error": "In our tests on 61 crystals, our DFT code and VASP agreed within 0.05 eV on a centre and 1 point on a share nine times in ten, but another choice of orbitals often changes a share by 10 to 60% of itself, and typically moves a centre by 0.1 eV, or by 0.3 for an early metal's d and 0.7 for a metal's p."}, "notes": ["Our DFT code projects the states on free atoms' orbitals, made orthogonal by Löwdin's method, and our own script averages over energy, so counts and shares are approximate.", "A shell's centre is the mean energy of the middle 80% of its filled states, over all its element's atoms, and its marks are the means around their 10% and 90% points. Its count includes its share of the bonds, so a formally empty shell has one too.", "What a shell has below the lowest energy that is counted, as in the 2s bands of N, O and F, is left out, so its count can be short.", "Energies are from the valence-band top, and states are counted down to −12 eV, or −17 for Pb 6s. A shell may have gaps between its marks, so its centre is a mean and needn't be a level. Weight in a distant band can pull a mark far out, and the centre too.", "The shares of the highest filled and the lowest empty state are means over any states that are degenerate with them. Those within 0.3 eV can differ, since a flatter band nearby can outweigh that state.", "The rest of the states lies in shells that aren't named, such as most elements' outer s, or in no orbital, as between the atoms. Most metals' empty p shells aren't projected on, so their neighbours' counts and shares take in part of that weight.", "These states are calculated without spin–orbit coupling, which would split Hf 5d and Pb 6p.", "The remaining notes are on the crystal's structure and ground state.", "The gap in r²SCAN is typically 20 to 30% too narrow, by our tests."], "values": {"filled_shells": {"Pb 6s": {"electrons_per_atom": 0.9, "centre_eV": -6.95, "lower_mark_eV": -7.9, "upper_mark_eV": -5.3}, "Pb 6p": {"electrons_per_atom": 0.8, "centre_eV": -3.42, "lower_mark_eV": -4.5, "upper_mark_eV": -1.8}, "Hf 5d": {"electrons_per_atom": 1.6, "centre_eV": -2.92, "lower_mark_eV": -5.1, "upper_mark_eV": -1.4}, "O 2p": {"electrons_per_atom": 4.9, "centre_eV": -2.0, "lower_mark_eV": -4.8, "upper_mark_eV": -0.6}}, "shares_within_0.3_eV_of_the_valence_band_top_percent": {"O 2p": 98, "the rest": 1}, "shares_within_0.3_eV_of_the_conduction_band_bottom_percent": {"Pb 6s": 37, "O 2p": 34, "Pb 6p": 1, "the rest": 28}, "shares_of_the_highest_filled_state_percent": {"O 2p": 100}, "shares_of_the_lowest_empty_state_percent": {"Pb 6s": 38, "O 2p": 29, "the rest": 32}}, "structure": {"cell": {"a": 4.929, "c": 10.046}, "sites": [["Pb", "4e", 0, 0, 0.3343], ["Hf", "2a", 0, 0, 0], ["O", "4f", 0.2991, 0.2991, 0], ["O", "8j", 0.3093, 0.3093, 0.3391]], "relaxed_in": "r²SCAN", "starting_structure": "a calculated one from the Alexandria database"}, "ground_state": {"method": "r²SCAN", "program": "our DFT code", "energy_above_hull_meV_per_atom": 38, "magnetic_order": "none"}, "run_times": {"this_property": ["Our DFT code, r²SCAN single point with density of states (18 atoms, 75 k-points, 726-point k-mesh for the density of states): 32 s on 16 vCPUs (Intel Xeon)."]}}